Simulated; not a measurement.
{"material": "R3m NiS(11-20) on Pnma PtSi(100)", "family": "joints between two conductors", "design": {"substrate": "PtSi", "film": "NiS", "fit": 1}, "method": "One abrupt interface between two stoichiometric slabs in vacuum, at 0 K, with the film strained to the substrate. Each crystal was relaxed beforehand in r²SCAN+rVV10 in VASP. The learned potential PET-MAD ranked its faces and endings, and with D3 chose the arrangement, and but for a ferromagnet set the film's thinning and inner displacements and each slab's far face, which DFT holds as they are. r²SCAN+rVV10 in our DFT code (PAW, 480 eV, dipole correction) relaxed up to 6 Å on each side of the interface, and the same atoms of each slab alone, for up to three pairs of endings. The values are those of the pair with the highest work of separation less what its two cuts cost in the potential.", "check_against_measurements": {"summary": "The works were compared with published values for 30 pairs. The 6 pairs of solid elements, whose values rest on estimated surface energies, were 0.27 J/m² off (root mean square), but the 24 of a metal on a carbide, nitride or boride, mostly measured as liquid drops and then raised by 28% (the median by which the solid metals' calculated surface energies exceed their liquids' measured surface tensions), were 1.3 J/m² too high on average, and their differences hardly beat predicting none (1.15 against 1.26 J/m²). The work functions of 41 faces, nearly all of elements, were 0.31 eV off, and 0.11 eV too low on average. Works between other compounds, and the distance, are unchecked. About a fifth of the library was added after this comparison: most of its magnets, ordered alloys and semimetals, every crystal of over 24 atoms, and those with Pr, Nd or a noble gas.", "properties": {"work of separation": {"bar": "missed, with an error in a change of 1.18 J/m², against a bar of 0.45 and 1.44 for predicting no change", "least_change_taken_as_resolved": "1.45 J/m²"}, "contact potential": {"bar": "missed, with an error in a change of 0.41 eV, against a bar of 0.30 and 0.82 for predicting no change", "least_change_taken_as_resolved": "0.45 eV"}}}, "known_limit": "Where a line on other endings gives only their values, their warnings weren't printed. Such an ending may have a field, charge in its bands, next to no gap or rearranged atoms, as about half of those in a test of junctions did.", "warnings": ["Nothing tests whether the two crystals would react, or whether this interface could be grown. Other faces, endings or oxygen contents can give very different values."], "caution": "Some of these results are doubtful; see the notes after them.", "substrate": {"formula": "PtSi", "space_group": "Pnma", "lattice_lengths_A": [5.611, 3.606, 5.932], "face": "(100)", "cells_in_the_ending": 1, "outer_planes_before_relaxing": "Si, Pt₂ at 1.0 Å, Si at 2.0 Å, Si at 2.8 Å", "bare_work_function_eV": 5.11}, "film": {"formula": "NiS", "space_group": "R3m", "lattice_lengths_A": [9.471, 9.471, 3.118], "face": "(11-20)", "cells_in_the_ending": 1, "outer_planes_before_relaxing": "Ni, S at 0.3 Å, S at 1.9 Å, Ni at 2.2 Å", "bare_work_function_eV": 5.63}, "fit": "5 cells of NiS(11-20) on 4 of PtSi(100), with [1-102] along [001], in 85.6 Å² and 170 atoms; the film is strained by +1.8% and −1.4% in the plane and +0.1% along its normal", "values": {"work_of_separation_J_per_m2": 1.75, "shortest_distance_across_A": 2.15, "contact_potential_eV": 0.52}, "standard_errors": {"work_of_separation_J_per_m2": 0.05, "contact_potential_eV": 0.03, "shortest_distance_across_A": 0.01}, "definitions": {"work_of_separation_J_per_m2": "The energy to part the interface into two relaxed slabs, with the film still strained.", "shortest_distance_across_A": "The shortest distance between an atom of the substrate and one of the film.", "contact_potential_eV": "The film's work function less the substrate's, on the bare faces that join.", "standard_errors": "Rough allowances for tied endings, a field in a slab or charge in r²SCAN's bands. They aren't statistical, and leave out the method's own error."}, "search": ["the learned potential PET-MAD, with D3's dispersion, relaxed 48 placings of 3 pairs of endings, and has a work of separation of 1.69 J/m² for this one", "PtSi ends, before relaxing and in one cell of its face, in Si, Pt₂ at 1.0 Å, Si at 2.0 Å, Si at 2.8 Å", "NiS ends, before relaxing and in one cell of its face, in Ni, S at 0.3 Å, S at 1.9 Å, Ni at 2.2 Å"], "other_endings": ["in the same DFT with NiS ending in S, Ni at 0.3 Å, NiS at 1.6 Å, Ni at 2.8 Å, which ranks 0.02 J/m² behind: contact potential +0.58 eV and work of separation 1.66 J/m²", "in the same DFT with NiS ending in NiS, Ni at 1.2 Å, S at 1.6 Å, which ranks 0.08 J/m² behind: contact potential +0.27 eV and work of separation 1.63 J/m²", "another pair of endings ties with the first, in this ranking or in the potential's alone, so its values could have come first"], "bonding": "shortest distance across 2.15 Å (S–Si, the film's atom first); contacts within 1.17 times their covalent radii and 0.7 Å of both atoms' shortest: S–Si 3.5 per nm² at 2.15–2.33 Å, Ni–Si 5.8 per nm² at 2.26–2.59 Å, S–Pt 2.3 per nm² at 2.43–2.49 Å, Ni–Pt 7.0 per nm² at 2.49–2.74 Å", "structure": {"cell_A": [[0.0, 5.932, 0.0], [-14.425, 0.0, 0.0], [0.0, 0.0, 40.96]], "symbols": "Si Pt Pt Si Si Pt Pt Si Si Pt Pt Si Si Pt Pt Si Si Pt Pt Si Si Pt Pt Si Si Pt Pt Si Si Pt Pt Si Si Pt Pt Si Si Pt Pt Si Si Pt Pt Si Si Pt Pt Si Si Pt Pt Si Si Pt Pt Si Si Pt Pt Si Si Pt Pt Si Si Pt Pt Si Si Pt Pt Si Si Pt Pt Si Si Pt Pt Si Ni S Ni S S Ni Ni S Ni S S Ni Ni S Ni S S Ni Ni S Ni S S Ni Ni S Ni S S Ni Ni S Ni S S Ni Ni S Ni S S Ni Ni S Ni S S Ni Ni S Ni S S Ni Ni S Ni S S Ni Ni S Ni S S Ni Ni S Ni S S Ni Ni S Ni S S Ni Ni S Ni S S Ni Ni S Ni S S Ni", "substrate_atoms": 80, "positions_from_the_learned_potential_A": [[-9.93, 0.51, 6.7], [-8.12, 1.81, 7.51], [-9.92, 4.21, 7.62], [-8.12, 5.47, 8.46], [-9.92, 2.47, 9.29], [-8.12, 1.11, 10.35], [-9.92, 4.75, 10.44], [-8.12, 3.41, 11.31], [-9.92, 0.49, 12.18], [-8.11, 1.82, 13.15], [-9.92, 4.11, 13.2], [-8.11, 5.44, 14.17], [-9.93, 2.5, 15.01], [-8.14, 1.17, 15.92], [-9.91, 4.81, 16.05], [-8.12, 3.46, 16.99], [-9.82, 0.37, 17.93], [-8.06, 1.76, 18.7], [-9.86, 4.1, 19.03], [-8.16, 5.5, 19.99], [-6.32, 0.51, 6.7], [-4.52, 1.81, 7.51], [-6.32, 4.21, 7.62], [-4.51, 5.47, 8.46], [-6.32, 2.47, 9.29], [-4.51, 1.11, 10.35], [-6.32, 4.75, 10.44], [-4.51, 3.41, 11.31], [-6.31, 0.49, 12.18], [-4.51, 1.82, 13.15], [-6.31, 4.11, 13.2], [-4.51, 5.44, 14.17], [-6.33, 2.49, 15.0], [-4.54, 1.18, 15.97], [-6.32, 4.82, 15.93], [-4.54, 3.45, 17.02], [-6.28, 0.48, 17.83], [-4.45, 1.7, 18.84], [-6.29, 4.13, 18.59], [-4.64, 5.44, 19.86], [-2.71, 0.51, 6.7], [-0.91, 1.81, 7.51], [-2.71, 4.21, 7.62], [-0.91, 5.47, 8.46], [-2.71, 2.47, 9.29], [-0.91, 1.11, 10.35], [-2.71, 4.75, 10.44], [-0.91, 3.41, 11.31], [-2.7, 0.49, 12.18], [-0.9, 1.82, 13.15], [-2.7, 4.11, 13.2], [-0.9, 5.44, 14.17], [-2.73, 2.51, 15.02], [-0.98, 1.16, 15.94], [-2.74, 4.79, 16.05], [-0.89, 3.41, 17.05], [-2.63, 0.47, 17.89], [-0.73, 1.65, 18.8], [-2.69, 4.14, 18.79], [-0.71, 5.28, 19.65], [-13.53, 0.51, 6.7], [-11.73, 1.81, 7.51], [-13.53, 4.21, 7.62], [-11.73, 5.47, 8.46], [-13.53, 2.47, 9.29], [-11.73, 1.11, 10.35], [-13.53, 4.75, 10.44], [-11.73, 3.41, 11.31], [-13.52, 0.49, 12.18], [-11.72, 1.82, 13.15], [-13.52, 4.11, 13.2], [-11.72, 5.44, 14.17], [-13.57, 2.48, 15.0], [-11.76, 1.15, 15.88], [-13.57, 4.8, 15.93], [-11.7, 3.44, 16.94], [-13.43, 0.41, 17.81], [-11.63, 1.71, 18.63], [-13.42, 4.02, 18.68], [-11.73, 5.35, 19.64], [-7.06, 3.82, 33.49], [-10.89, 0.69, 34.26], [-9.21, 0.42, 32.89], [-6.02, 5.46, 32.55], [-9.39, 1.25, 30.87], [-8.51, 3.42, 30.54], [-7.77, 1.38, 29.3], [-7.43, 5.08, 29.3], [-8.53, 3.4, 28.05], [-9.33, 1.31, 27.71], [-6.46, 5.44, 26.16], [-8.54, 0.41, 25.82], [-7.79, 4.31, 24.57], [-10.33, 0.92, 24.6], [-8.61, 0.39, 23.37], [-6.61, 5.49, 22.95], [-9.19, 1.15, 21.41], [-8.4, 3.09, 21.07], [-9.94, 2.63, 33.49], [-13.77, 5.44, 34.26], [-12.09, 5.17, 32.89], [-8.91, 4.28, 32.55], [-12.27, 0.06, 30.87], [-11.39, 2.23, 30.54], [-10.65, 0.2, 29.3], [-10.31, 3.89, 29.3], [-11.42, 2.21, 28.05], [-12.22, 0.12, 27.71], [-9.35, 4.26, 26.15], [-11.43, 5.16, 25.82], [-10.7, 3.14, 24.52], [-13.18, 5.68, 24.54], [-11.39, 5.19, 23.31], [-9.36, 4.14, 22.93], [-12.25, 0.32, 21.53], [-11.15, 2.12, 21.13], [-12.83, 1.44, 33.49], [-2.23, 4.25, 34.26], [-0.55, 3.98, 32.89], [-11.79, 3.09, 32.55], [-0.73, 4.8, 30.87], [-14.28, 1.04, 30.54], [-13.54, 4.94, 29.3], [-13.2, 2.71, 29.3], [-14.3, 1.03, 28.05], [-0.68, 4.87, 27.71], [-12.21, 3.07, 26.15], [-14.23, 4.01, 25.86], [-13.57, 1.97, 24.53], [-1.58, 4.54, 24.75], [-14.35, 3.98, 23.37], [-12.26, 3.14, 22.85], [-1.0, 4.98, 21.74], [-14.39, 0.89, 21.3], [-1.29, 0.26, 33.49], [-5.12, 3.06, 34.26], [-3.44, 2.79, 32.89], [-0.25, 1.9, 32.55], [-3.62, 3.62, 30.87], [-2.74, 5.79, 30.54], [-2.0, 3.75, 29.3], [-1.66, 1.52, 29.3], [-2.76, 5.77, 28.05], [-3.56, 3.68, 27.71], [-0.68, 1.92, 26.14], [-2.76, 2.81, 25.74], [-2.01, 0.79, 24.55], [-4.47, 3.22, 24.4], [-3.11, 2.38, 22.83], [-0.83, 1.96, 22.97], [-2.99, 2.61, 20.64], [-3.22, 4.68, 21.44], [-4.17, 5.0, 33.49], [-8.0, 1.88, 34.26], [-6.32, 1.61, 32.89], [-3.14, 0.72, 32.55], [-6.5, 2.43, 30.87], [-5.62, 4.6, 30.54], [-4.88, 2.57, 29.3], [-4.54, 0.33, 29.3], [-5.65, 4.59, 28.05], [-6.45, 2.49, 27.71], [-3.57, 0.75, 26.15], [-5.63, 1.59, 25.77], [-4.99, 5.41, 24.53], [-7.39, 2.11, 24.54], [-5.63, 1.57, 23.24], [-3.66, 0.27, 22.95], [-6.3, 2.48, 21.35], [-6.36, 4.59, 21.06]], "relaxed_positions_A": [[-9.93, 0.51, 6.7], [-8.12, 1.81, 7.51], [-9.92, 4.21, 7.62], [-8.12, 5.47, 8.46], [-9.92, 2.47, 9.29], [-8.12, 1.11, 10.35], [-9.92, 4.75, 10.44], [-8.12, 3.41, 11.31], [-9.92, 0.49, 12.18], [-8.11, 1.82, 13.15], [-9.92, 4.11, 13.2], [-8.11, 5.44, 14.17], [-9.94, 2.5, 15.01], [-8.13, 1.17, 15.91], [-9.91, 4.83, 16.04], [-8.12, 3.47, 16.98], [-9.83, 0.38, 17.93], [-8.08, 1.79, 18.68], [-9.88, 4.09, 18.99], [-8.2, 5.5, 20.02], [-6.32, 0.51, 6.7], [-4.52, 1.81, 7.51], [-6.32, 4.21, 7.62], [-4.51, 5.47, 8.46], [-6.32, 2.47, 9.29], [-4.51, 1.11, 10.35], [-6.32, 4.75, 10.44], [-4.51, 3.41, 11.31], [-6.31, 0.49, 12.18], [-4.51, 1.82, 13.15], [-6.31, 4.11, 13.2], [-4.51, 5.44, 14.17], [-6.32, 2.49, 15.0], [-4.54, 1.17, 15.97], [-6.32, 4.83, 15.93], [-4.55, 3.44, 17.04], [-6.27, 0.5, 17.87], [-4.42, 1.72, 18.87], [-6.31, 4.14, 18.61], [-4.63, 5.46, 19.86], [-2.71, 0.51, 6.7], [-0.91, 1.81, 7.51], [-2.71, 4.21, 7.62], [-0.91, 5.47, 8.46], [-2.71, 2.47, 9.29], [-0.91, 1.11, 10.35], [-2.71, 4.75, 10.44], [-0.91, 3.41, 11.31], [-2.7, 0.49, 12.18], [-0.9, 1.82, 13.15], [-2.7, 4.11, 13.2], [-0.9, 5.44, 14.17], [-2.76, 2.51, 15.01], [-1.0, 1.16, 15.92], [-2.76, 4.79, 16.04], [-0.91, 3.42, 17.03], [-2.64, 0.49, 17.89], [-0.72, 1.65, 18.76], [-2.69, 4.17, 18.78], [-0.72, 5.29, 19.66], [-13.53, 0.51, 6.7], [-11.73, 1.81, 7.51], [-13.53, 4.21, 7.62], [-11.73, 5.47, 8.46], [-13.53, 2.47, 9.29], [-11.73, 1.11, 10.35], [-13.53, 4.75, 10.44], [-11.73, 3.41, 11.31], [-13.52, 0.49, 12.18], [-11.72, 1.82, 13.15], [-13.52, 4.11, 13.2], [-11.72, 5.44, 14.17], [-13.59, 2.48, 14.98], [-11.79, 1.17, 15.87], [-13.57, 4.79, 15.91], [-11.69, 3.44, 16.96], [-13.42, 0.41, 17.78], [-11.63, 1.7, 18.63], [-13.46, 4.04, 18.66], [-11.75, 5.32, 19.65], [-7.06, 3.82, 33.48], [-10.89, 0.7, 34.25], [-9.21, 0.43, 32.87], [-6.02, 5.47, 32.54], [-9.39, 1.25, 30.86], [-8.51, 3.42, 30.52], [-7.77, 1.39, 29.29], [-7.43, 5.08, 29.29], [-8.54, 3.41, 28.04], [-9.33, 1.31, 27.69], [-6.47, 5.45, 26.15], [-8.55, 0.42, 25.82], [-7.79, 4.34, 24.56], [-10.33, 0.94, 24.55], [-8.57, 0.42, 23.37], [-6.59, 5.52, 22.93], [-9.18, 1.18, 21.4], [-8.33, 3.1, 20.97], [-9.94, 2.63, 33.48], [-13.77, 5.44, 34.25], [-12.09, 5.17, 32.87], [-8.91, 4.28, 32.54], [-12.27, 0.06, 30.86], [-11.4, 2.23, 30.52], [-10.65, 0.2, 29.29], [-10.31, 3.9, 29.29], [-11.42, 2.22, 28.04], [-12.22, 0.13, 27.69], [-9.35, 4.27, 26.14], [-11.42, 5.17, 25.81], [-10.69, 3.17, 24.52], [-13.18, 5.69, 24.55], [-11.4, 5.2, 23.3], [-9.37, 4.18, 22.92], [-12.27, 0.36, 21.5], [-11.18, 2.15, 21.09], [-12.83, 1.45, 33.48], [-2.23, 4.26, 34.25], [-0.56, 3.99, 32.87], [-11.79, 3.09, 32.54], [-0.73, 4.81, 30.86], [-14.28, 1.05, 30.52], [-13.54, 4.95, 29.29], [-13.2, 2.71, 29.29], [-14.31, 1.03, 28.04], [-0.68, 4.87, 27.69], [-12.21, 3.09, 26.14], [-14.24, 4.02, 25.85], [-13.56, 1.97, 24.53], [-1.59, 4.56, 24.75], [-14.34, 4.0, 23.39], [-12.26, 3.16, 22.83], [-0.97, 5.04, 21.78], [-14.4, 0.96, 21.24], [-1.29, 0.26, 33.48], [-5.12, 3.07, 34.25], [-3.44, 2.8, 32.87], [-0.25, 1.91, 32.54], [-3.62, 3.62, 30.86], [-2.74, 5.79, 30.52], [-2.0, 3.76, 29.29], [-1.66, 1.53, 29.29], [-2.77, 5.78, 28.04], [-3.56, 3.69, 27.69], [-0.69, 1.92, 26.13], [-2.76, 2.82, 25.74], [-2.01, 0.81, 24.53], [-4.49, 3.23, 24.44], [-3.1, 2.41, 22.84], [-0.79, 1.97, 22.96], [-2.92, 2.62, 20.64], [-3.17, 4.69, 21.43], [-4.17, 5.01, 33.48], [-8.0, 1.88, 34.25], [-6.32, 1.61, 32.87], [-3.14, 0.72, 32.54], [-6.5, 2.44, 30.86], [-5.63, 4.61, 30.52], [-4.88, 2.57, 29.29], [-4.54, 0.34, 29.29], [-5.65, 4.59, 28.04], [-6.45, 2.5, 27.69], [-3.58, 0.74, 26.14], [-5.65, 1.6, 25.78], [-4.97, 5.44, 24.53], [-7.39, 2.13, 24.51], [-5.61, 1.59, 23.27], [-3.64, 0.29, 22.95], [-6.22, 2.51, 21.35], [-6.36, 4.63, 21.05]], "largest_force_eV_per_A": 0.064}, "notes_on_the_results": {"warnings": ["The interface has rearranged, moving an atom of S in NiS by 1.5 Å. The work includes that, and another search could end elsewhere."]}, "run_times": ["structure search with the learned potential PET-MAD and D3 (170 atoms): 439 s on 16 vCPUs (AMD EPYC).", "r²SCAN+rVV10 relaxation of a slab in our DFT code, 7 runs (80 to 170 atoms): 137 to 1,634 s each on 16 vCPUs (AMD EPYC, Intel Xeon).", "r²SCAN+rVV10 single point of a slab in our DFT code, 7 runs (80 to 170 atoms): 74 to 468 s each on 16 vCPUs (AMD EPYC, Intel Xeon)."]}